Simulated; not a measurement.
{"formula": "GeO2", "space_group": "Pbcn", "property": "electronic permittivity and Born charges", "method": {"name": "HSE06 perturbation theory, with the ions held, on the structure from r²SCAN", "program": "dft", "known_error": "In our tests of HSE06 on 19 crystals without moments, the electronic permittivity was typically 2% from the measured one, and at worst 35% too low."}, "notes": ["The indices and the reflectance, at normal incidence, hold well below the gap and above the vibrations, and the polarisability is by Clausius and Mossotti's relation. A single permittivity is a mean over directions, and the single index and the reflectance follow from the mean electronic permittivity. The principal indices are listed lowest first, and the birefringence is their spread.", "Tensors have x along a and y in the plane of a and b, and a Born tensor is that of the atom at its site's listed position, with a row for each direction of the field.", "The structure's stability wasn't tested in HSE06.", "The remaining notes are on the crystal's structure and ground state.", "The gap in r²SCAN is typically 20 to 30% too narrow, by our tests."], "structure": {"cell": {"a": 4.311, "b": 5.326, "c": 4.771}, "sites": [["Ge", "4c", 0, 0.1578, 0.25], ["O", "8d", 0.2319, 0.1133, 0.5793]], "relaxed_in": "r²SCAN", "starting_structure": "a calculated one from the Materials Project"}, "values": {"electronic_permittivity": 3.95, "refractive_index": 1.99, "principal_refractive_indices": [1.963, 1.987, 2.01], "birefringence": 0.047, "reflectance_below_the_gap": 0.109, "electronic_polarisability_Å3_per_formula_unit": 3.24, "electronic_permittivity_tensor": [[3.85, 0, 0], [0, 3.95, 0], [0, 0, 4.04]], "born_charges_e": [{"site": "Ge", "mean": 4.31, "tensor": [[4.18, 0, -0.23], [0, 4.34, 0], [-0.11, 0, 4.4]]}, {"site": "O", "mean": -2.15, "tensor": [[-2.09, -0.58, -0.45], [-0.63, -2.17, -0.04], [-0.36, 0.09, -2.2]]}]}, "measured": ["Measured on GeO2 (P42/mnm): electronic permittivity 4.4 (along c).", "Measured on GeO2 (P42/mnm): electronic permittivity 4.1 (in the basal plane).", "Measured on GeO2 (phase not stated): refractive index 1.708 (at 589 nm, 4-coordinate polymorph).", "Measured on GeO2 (phase not stated): refractive index 2.016 (at 589 nm, 6-coordinate polymorph).", "Measured on GeO2 (amorphous): refractive index 1.62.", "Measured on GeO2 (hexagonal, P3121): size of the birefringence 0.04."], "ground_state": {"method": "r²SCAN", "program": "dft", "energy_above_hull_meV_per_atom": 36, "magnetic_order": "none"}, "notes_on_the_results": {"notes": ["The remaining notes are on the crystal's structure and ground state.", "The crystal lies 36 meV per atom above another structure of this formula, one from the Materials Project in space group P4_2/mnm."]}, "run_times": {"this_property": ["HSE06 single point (12 atoms, 48 k-points): 36 s on 16 vCPUs (AMD EPYC).", "HSE06 DFPT permittivity and Born charges with their ground state (12 atoms, 48 k-points, 192-point k-mesh for the field's response in a reduced basis, 3×3×3 k-mesh for the exact exchange in that response): 7.3 min on 16 vCPUs (AMD EPYC).", "Together these used 2.1 vCPU-hours."]}}